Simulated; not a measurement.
{"formula": "Zr3IrGa3Ge2", "space_group": "P-62m", "property": "relaxed structure and formation energy", "method": {"name": "r²SCAN", "program": "dft", "known_error": "On alloys and other crystals with few anions or none in our tests, it missed measured formation enthalpies by 0.05 eV per atom and volumes by 1.5% on average. Its competing phases and elements may have used any of our builds. Put on one zero, their energies agreed within 0.13 meV per atom in nine of ten, but about one magnetic run in fifty ended in another state."}, "notes": ["A learned potential took the relaxation's first steps, and DFT finished it. No distortion of lower symmetry was looked for, except any that an order of spins or orbitals brings, so the crystal may be unstable against one.", "The values with spin–orbit coupling rest on a further run, with no atom moved. All the others leave it out.", "The hull is built from a list of measured and predicted phases of these elements, in the same method. Most of those were relaxed by a learned potential and then loosely by DFT, which in a few left the potential's cell as it was.", "In our tests the cohesive energies of 22 transition metals missed by 0.4 eV per atom on average, and a compound carries its elements' errors in proportion.", "The states at the Fermi level are averaged over about 0.1 eV.", "Our list of phases has no other structure of this formula, so none was compared."], "structure": {"cell": {"a": 6.699, "c": 4.008}, "sites": [["Zr", "3f", 0.4229, 0, 0], ["Ir", "1a", 0, 0, 0], ["Ga", "3g", 0.7612, 0, 0.5], ["Ge", "2d", "1/3", "2/3", 0.5]], "relaxed_in": "r²SCAN", "before_relaxation": {"source": "a calculated one from the Alexandria database", "space_group": "P-62m", "cell": {"a": 6.793, "c": 3.988}, "sites": [["Zr", "3f", 0.4185, 0, 0], ["Ir", "1a", 0, 0, 0], ["Ga", "3g", 0.7588, 0, 0.5], ["Ge", "2d", "1/3", "2/3", 0.5]]}}, "values": {"formation_energy_eV_per_atom": -0.673, "energy_above_hull_meV_per_atom": 92, "cohesive_energy_eV_per_atom": 5.17, "band_gap_eV": 0.0, "states_at_fermi_level_per_eV_per_atom": 0.62, "unenhanced_sommerfeld_coefficient_mJ_per_K2_per_mol_of_atoms": 1.45, "density_g_per_cm3": 8.74, "volume_Å3_per_atom": 17.31, "magnetic_order": "none", "formation_energy_with_spin_orbit_eV_per_atom": -0.671, "band_gap_with_spin_orbit_eV": 0.0, "states_at_fermi_level_with_spin_orbit_per_eV_per_atom": 0.59, "dimensions_of_bonding": 3, "is_polar": false, "nearest_neighbours_Å": {"Ir–Ga": 2.56, "Ga–Ge": 2.61, "Zr–Ge": 2.83}, "neighbours": {"Zr": "4 Ge at 2.83 Å, 1 Ir at 2.83 Å, 6 Ga (2 at 3.03 and 4 at 3.17 Å) and 4 Zr at 3.47 Å", "Ir": "6 Ga at 2.56 Å and 3 Zr at 2.83 Å", "Ga": "2 Ir at 2.56 Å, 2 Ge at 2.61 Å, 2 Ga at 2.77 Å and 6 Zr (2 at 3.03 and 4 at 3.17 Å)", "Ge": "3 Ga at 2.61 Å and 6 Zr at 2.83 Å"}, "shortest_distances_of_other_pairs_Å": {"Ge–Ge": 3.87}, "lowest_mixture_of_other_formulas": [{"formula": "ZrGe", "space_group": "Pnma", "share_of_atoms": 0.444, "formation_energy_eV_per_atom": -0.875, "structure_is_from": "the Materials Project"}, {"formula": "Zr2Ir3Ga9", "space_group": "Cmcm", "share_of_atoms": 0.311, "formation_energy_eV_per_atom": -0.618, "structure_is_by_analogy": true}, {"formula": "ZrIrGa2", "space_group": "I4mm", "share_of_atoms": 0.178, "formation_energy_eV_per_atom": -0.794, "structure_is_by_analogy": true}, {"formula": "ZrGa2", "space_group": "Imma", "share_of_atoms": 0.067, "formation_energy_eV_per_atom": -0.642, "structure_is_from": "our own calculations"}], "energy_above_that_mixture_meV_per_atom": 92}, "notes_on_the_results": {"notes": ["The formation energy is relative to ω-Zr (lower in r²SCAN than its usual form), fcc Ir, α-Ga and diamond Ge.", "The ZrGa₂ in the mixture lies 26 meV per atom below a measured form, which is in space group Cmmm (COD 1522709).", "No lower state came from starting with parallel or opposed spins. The first, coarse run had moments, which died in the relaxation."]}, "run_times": {"relaxation_and_ground_state": ["The learned potential PET-MAD, first guess at the structure, which DFT may not use (9 atoms): 8 s on 4 vCPUs (Intel Xeon).", "r²SCAN single point, 11 runs: from 15 s (9 atoms, 270 k-points, light settings) to 58 s (18 atoms, 135 k-points, spin-polarised, light settings) on 4 vCPUs (Intel Xeon), summing to 5.6 min.", "r²SCAN single point, 3 runs (18 atoms, spin-polarised, light settings): from 12 s to 51 s (both of those: 180 k-points) on 16 vCPUs, summing to 99 s.", "r²SCAN relaxation, 2 runs (9 atoms, 324 k-points, spin-polarised, 5 steps): 10 to 32 s each on 16 vCPUs.", "r²SCAN single point with band energies (9 atoms, 360 k-points, bands at 134 k-points): 62 s on 4 vCPUs (Intel Xeon).", "r²SCAN single point with density of states (9 atoms, 175 k-points, 1,400-point k-mesh for the density of states): 29 s on 4 vCPUs (Intel Xeon).", "r²SCAN+SOC single point with density of states (9 atoms, 175 k-points, 1,400-point k-mesh for the density of states): 33 s on 16 vCPUs (Intel Xeon).", "Together these used 75 vCPU-minutes."]}}